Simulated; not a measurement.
{"formula": "MoCr2Rh5", "space_group": "I4/mmm", "property": "altermagnetism and spin splitting", "method": {"name": "r²SCAN", "program": "The DFT code and BoltzTraP2 26.3.1", "known_error": "Its classing of a given order agreed with a second analysis for all 137 antiferromagnets in our tests, and r²SCAN overstated the largest splitting by 40% in the one metal that we set against photoemission (Yang et al., arXiv:2405.12575)."}, "notes": ["The remaining notes are on the crystal's structure and ground state.", "r²SCAN puts the magnetic metals Cr, Fe and Co too low in energy beside many of their compounds, so one that has been made can seem unstable, most of all where that element is among its competing phases.", "r²SCAN can give a metal moments that are too large, or that the real one lacks, and can choose the wrong order."], "values": {"is_altermagnet": true, "largest_spin_moment_within_a_sphere_μB": 2.71, "wave_type": "d", "mean_splitting_in_the_top_1_eV_of_filled_states_eV": 0.1, "mean_splitting_in_the_bottom_1_eV_of_empty_states_eV": 0.12, "largest_splitting_in_those_filled_states_eV": 0.604, "largest_spin_polarisation_of_a_current_percent": 7, "is_clearly_below_other_sorts_of_order": null, "best_other_order_less_best_altermagnet_meV_per_magnetic_atom": 11}, "structure": {"cell": {"a": 5.42, "c": 7.509}, "sites": [["Mo", "2a", 0, 0, 0], ["Cr", "4c", 0, 0.5, 0], ["Rh", "2b", 0, 0, 0.5], ["Rh", "8f", 0.25, 0.25, 0.25]], "relaxed_in": "r²SCAN", "starting_structure": "a calculated one from the Alexandria database"}, "ground_state": {"method": "r²SCAN", "program": "dft", "energy_above_hull_meV_per_atom": 100, "magnetic_order": "antiferromagnetic"}, "notes_on_the_results": {"notes": ["In the calculated order, spins are opposed in all of the Cr–Cr pairs at 3.75 Å and in all at 3.83 Å. The real crystal's pattern can be another.", "It is an altermagnet, of d-wave type. No translation or inversion takes one spin's atoms to the other's, but a fourfold rotation does. So the two spins' bands are split, with a sign that changes across two surfaces through Γ. Of the orders that were searched, the best that isn't an altermagnet lies 11 meV per Cr higher. An order that alternates from cell to cell is no altermagnet. For each of the 3 distinct ways to double the cell, the one that is most like this order was also run, with no atom moved from this order's own relaxed structure. The lowest of those, which alternates across the (101) planes, lies 105 meV per Cr higher. The energy that is given for the best other order counts the lowest of the doubled cells too.", "The splittings leave out spin–orbit coupling, and are between each band and the same band of the other spin at its k-point. A mean splitting is over a mesh of 1,009 k-points that is skewed to keep off the planes where symmetry allows no splitting. The largest splitting found in the top 1 eV of the filled states is 0.60 eV, between −0.35 and +0.26 eV from the Fermi level, at the zone-boundary point k = (0.5, 0, 0.5). Bands are paired in order of energy, which understates a splitting where they cross. By BoltzTraP2, at 300 K and with one relaxation time for both spins, a current is polarised by up to 7%, one way along [0 1 0] and the other way along [1 0 0]. Here k is in the reciprocal axes of the conventional cell."]}, "run_times": {"this_property": ["r²SCAN single point with band energies (8 atoms, 9×9×9 k-mesh, bands at 504 k-points, spin-polarised): 35 s on 16 vCPUs (Intel Xeon).", "BoltzTraP2, band interpolation and Boltzmann transport for one spin (8 atoms, 13 bands, 280 irreducible k-points): 4 s on 16 vCPUs (AMD EPYC).", "r²SCAN single point (8 atoms, 8×8×8 k-mesh, spin-polarised): 35 s on 4 vCPUs (Intel Xeon).", "r²SCAN single point, 3 runs (16 atoms, 256 k-points, spin-polarised): 24 to 79 s each on 16 vCPUs (Intel Xeon), summing to 2.1 min.", "Together these used 47 vCPU-minutes."]}}